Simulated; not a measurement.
{"formula": "TbCuSnS3", "space_group": "P2_1/m", "property": "refractive index and optical absorption", "method": {"name": "r²SCAN by independent particles, moved to HSE06's gap, without excitons, local fields, phonons or spin–orbit coupling", "program": "our DFT code", "known_error": "We have no test with 4f electrons held in the core, and in our tests on 54 other crystals with direct gaps over 1.2 eV, it missed the refractive index measured below the gap by 3% on average."}, "notes": ["The 4f electrons of Tb are held in the core, so every transition from or to them is missing, and the real crystal can absorb light below these onsets.", "The onsets share the error of HSE06's gap. In our tests on 80 compounds of Cu or Ag, HSE06 missed the measured gap by 0.35 eV on average, and was usually too narrow.", "Coordinates of k are in the reciprocal axes of the conventional cell.", "The remaining notes are on the crystal's structure and ground state.", "Tb is calculated as trivalent, with its 4f electrons held in the core, so their moment and levels are left out. Its PAW file is pslibrary's, regenerated with an added f projector that was set by agreement with VASP.", "r²SCAN puts Cu's and Ag's filled d levels too high, so such a compound's gap is typically 0.6 to 1.1 eV too narrow, and can close.", "The ground state's values with spin–orbit coupling are our DFT code's without it, plus the changes that VASP finds in r²SCAN, since our DFT code can't add it with our PAW files that hold 4f electrons in the core."], "values": {"refractive_index_at_long_wavelengths": 2.81, "electronic_permittivity": 7.91, "refractive_index_at_589_nm": 3.11, "refractive_index_at_589_nm_by_polarisation": {"along b": 3.08, "at 7° from a": 3.12, "nearly perpendicular to the ab plane": 3.15}, "birefringence_at_long_wavelengths": 0.055, "birefringence_at_589_nm": 0.072, "abbe_number": null, "onset_of_direct_absorption_at_1_per_μm_eV": 2.44, "onset_above_band_gap_eV": 0.43, "onset_of_direct_absorption_at_10_per_μm_eV": 3.15, "direct_absorption_at_589_nm_per_μm": 0, "efficiency_of_an_ideal_solar_cell_0.5_μm_thick_by_direct_absorption_percent": 11.2}, "structure": {"cell": {"a": 4.009, "b": 10.299, "c": 6.719, "beta": 106.37}, "sites": [["Tb", "2a", 0, 0, 0], ["Cu", "2e", 0.454, 0.25, 0.9487], ["Sn", "2e", 0.5923, 0.25, 0.5095], ["S", "2e", 0.0678, 0.25, 0.1536], ["S", "4f", 0.3722, 0.0701, 0.7305]], "relaxed_in": "r²SCAN", "starting_structure": "a calculated one from the Alexandria database"}, "ground_state": {"method": "r²SCAN", "program": "our DFT code", "energy_above_hull_meV_per_atom": 31, "magnetic_order_without_4f_moments": "none"}, "notes_on_the_results": {"notes": ["Every transition is moved up by 0.51 eV, which makes the least direct gap 2.22 eV, as in HSE06. The band gap in HSE06 is 2.01 eV, and without phonons nothing is absorbed between the two.", "The transition across r²SCAN's least direct gap, at the zone-boundary point k = (0, 0, 0.5), is weak: its Kane energy 2|p|²/m is 0.02 eV, as a mean over polarisations. The first transition at that point whose mean Kane energy is 1 eV or more lies 0.99 eV higher.", "Some polarisation reaches 1 per μm at 2.34 eV, and at 2.66 eV all of them do, a spread of 0.32 eV. The first polarisation lies at 10° from a and the last along c, 62° apart.", "Up to 9 eV, the mean ε₂, smoothed by 0.1 eV, has a peak of 14 at 3.8 eV.", "The mean index rises by 0.3113 from 656 to 486 nm, for an Abbe number of 6.8, which doesn't count, since the crystal absorbs at or near those wavelengths.", "Sunlight (AM1.5G) offers 14.4 mA/cm² above the band gap of 2.01 eV, of which a film 500 nm thick on a mirror, with no reflection at its front, absorbs 7.2 by direct transitions. With only the radiative loss of a perfect absorber with that gap, a film's efficiency would be 11.2%."]}, "run_times": {"this_property": ["Our DFT code, HSE06 single point with band energies (12 atoms, 56 k-points, bands at 4 k-points): 2.6 min on 16 vCPUs (AMD EPYC).", "Our DFT code, r²SCAN single point with independent-particle optics (12 atoms, 64 k-points, 123 bands, k·p interpolation between the k-points): 45 s on 4 vCPUs (AMD EPYC).", "Our DFT code, r²SCAN single point with independent-particle optics (12 atoms, 64 k-points, 1 k-point for the optics, 31 empty bands): 18 s on 4 vCPUs (AMD EPYC).", "Together these used 46 vCPU-minutes."]}}